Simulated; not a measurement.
{"formula": "CuAl2O4", "space_group": "Cm", "property": "band gap", "method": {"name": "HSE06, without phonons or spin–orbit coupling", "program": "dft", "known_error": "In our tests on nine magnetic oxides of copper, HSE06's gap was always wider than the measured one, by 1.4 eV on average."}, "notes": ["Coordinates of k are in the reciprocal axes of the conventional cell.", "The remaining notes are on the crystal's structure and ground state.", "Without a U, r²SCAN can turn an insulating oxide or halide with moments into a metal.", "r²SCAN can give a metal moments that are too large, or that the real one lacks, and can choose the wrong order."], "caution": "The crystal's structure or ground state is in some doubt; see the notes after the results.", "values": {"band_gap_eV": 0.91, "gap_type": "direct", "valence_top_at": "zone-boundary point k = (1, 0, 0)", "conduction_bottom_at": "zone-boundary point k = (1, 0, 0)", "least_direct_gap_eV": 0.91, "sizes_of_the_largest_moments_within_atomic_spheres_μB": {"Cu": 0.8, "O": 0.14}}, "structure": {"cell": {"a": 9.82, "b": 5.713, "c": 19.065, "beta": 101.09}, "sites": [["Cu", "2a", 0, 0, 0], ["Cu", "2a", 0.0375, 0, 0.594], ["Cu", "2a", 0.2116, 0, 0.1581], ["Cu", "2a", 0.277, 0, 0.3401], ["Cu", "2a", 0.3809, 0, 0.6226], ["Cu", "2a", 0.4657, 0, 0.9015], ["Cu", "2a", 0.6222, 0, 0.3713], ["Cu", "2a", 0.8025, 0, 0.8515], ["Al", "2a", 0.1332, 0, 0.8752], ["Al", "2a", 0.2598, 0, 0.7514], ["Al", "2a", 0.5001, 0, 0.4995], ["Al", "2a", 0.5234, 0, 0.0949], ["Al", "2a", 0.7283, 0, 0.6567], ["Al", "2a", 0.7444, 0, 0.2497], ["Al", "2a", 0.8697, 0, 0.1285], ["Al", "2a", 0.9701, 0, 0.4098], ["Al", "4b", 0.2542, 0.2459, 0.4994], ["Al", "4b", 0.2466, 0.2462, 1.0014], ["Al", "4b", 0.494, 0.25, 0.25], ["Al", "4b", 0.5132, 0.2516, 0.7501], ["O", "2a", 0.0382, 0, 0.1956], ["O", "2a", 0.0766, 0, 0.6993], ["O", "2a", 0.1907, 0, 0.0546], ["O", "2a", 0.2034, 0, 0.5543], ["O", "2a", 0.3013, 0, 0.9459], ["O", "2a", 0.316, 0, 0.4462], ["O", "2a", 0.447, 0, 0.7967], ["O", "2a", 0.4446, 0, 0.3018], ["O", "2a", 0.5717, 0, 0.6925], ["O", "2a", 0.5569, 0, 0.1905], ["O", "2a", 0.691, 0, 0.5569], ["O", "2a", 0.6883, 0, 0.0635], ["O", "2a", 0.8104, 0, 0.4445], ["O", "2a", 0.8021, 0, 0.9533], ["O", "2a", 0.9339, 0, 0.3125], ["O", "2a", 0.9628, 0, 0.807], ["O", "4b", 0.0685, 0.2597, 0.4438], ["O", "4b", 0.0752, 0.2248, 0.9377], ["O", "4b", 0.1728, 0.2748, 0.3029], ["O", "4b", 0.1908, 0.2188, 0.8113], ["O", "4b", 0.3251, 0.2441, 0.692], ["O", "4b", 0.3172, 0.2847, 0.1932], ["O", "4b", 0.4224, 0.2603, 0.0678], ["O", "4b", 0.4329, 0.2269, 0.5551]], "relaxed_in": "r²SCAN", "starting_structure": "a calculated one from the Materials Project"}, "ground_state": {"method": "r²SCAN", "program": "dft", "energy_above_hull_meV_per_atom": 65, "band_gap_eV": 0.0, "magnetic_order": "ferromagnetic", "kind_of_order_is_decided_in_this_method": false}, "notes_on_the_results": {"notes": ["Both edges belong to the minority spin.", "The valence bands are as high at the zone-boundary point k = (1, 0, −0.5), to within 0.01 eV.", "The structure was relaxed as a metal's, since r²SCAN leaves it no gap.", "The remaining notes are on the crystal's structure and ground state.", "The magnetic order is undecided, since the lowest states are too close to rank with confidence.", "The ground state's Fermi level lies about 0.9 eV below a gap of about 2.3 eV, with 8 holes between them for every 56 atoms."]}, "run_times": {"this_property": ["HSE06 single point with band energies, 3 runs (56 atoms, 30 k-points, spin-polarised): from 9.0 min (bands at 5 k-points) to 12 min (bands at 11 k-points) on 32 vCPUs (Intel Xeon), summing to 31 min.", "PBEsol+U single point, 4 runs (56 atoms, 9 k-points, spin-polarised): 3.1 to 5.5 min each on 4 vCPUs (Intel Xeon), summing to 17 min.", "PBEsol+U search for the lowest filling of the orbitals (56 atoms, 9 k-points, spin-polarised, light settings): 3.4 min on 16 vCPUs (Intel Xeon).", "PBEsol+U single point, 2 runs (56 atoms, 9 k-points, spin-polarised): 75 s each on 4 vCPUs (Intel Xeon).", "Together these used 19 vCPU-hours."]}}